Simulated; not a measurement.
{"formula": "HgCrIO6", "space_group": "P312", "property": "band gap", "method": {"name": "HSE06, without phonons or spin–orbit coupling, but for the values that name the coupling", "program": "dft", "known_error": "In our tests on 44 magnetic insulators of 3d metals, HSE06 missed the measured gap, mostly an edge of absorption, by 0.7 eV on average, and was usually too wide."}, "notes": ["Whether the gap is direct is judged in the zone of the magnetic cell, which is twice as large as the crystal's primitive cell and folds its bands.", "HSE06 can hold up moments and open a false gap in a compound that is really a metal, as many with one d electron or a mixed valence are.", "That is with the moments along c, and is only an estimate, since a magnet's band edges may be other states in the two methods.", "The remaining notes are on the crystal's structure and ground state.", "r²SCAN can choose the wrong magnetic order, or give one to a crystal that really has none."], "caution": "The crystal's structure or ground state is in some doubt; see the notes after the results.", "values": {"band_gap_eV": 1.9, "gap_type": "indirect", "least_direct_gap_eV": 2.03, "band_gap_with_spin_orbit_eV": 1.9}, "structure": {"cell": {"a": 5.136, "c": 4.945}, "sites": [["Hg", "1a", 0, 0, 0], ["Cr", "1d", "1/3", "2/3", 0.5], ["I", "1f", "2/3", "1/3", 0.5], ["O", "6l", 0.3771, 0.0106, 0.7132]], "relaxed_in": "r²SCAN", "starting_structure": "a calculated one from the Alexandria database"}, "ground_state": {"method": "r²SCAN", "program": "dft", "energy_above_hull_meV_per_atom": 46, "band_gap_eV": 0.49, "band_gap_with_spin_orbit_eV": 0.49, "magnetic_order": "antiferromagnetic"}, "notes_on_the_results": {"notes": ["Spin–orbit coupling doesn't change the gap in r²SCAN on this structure, and so is taken not to change HSE06's.", "The coupling changes the ground state's gap by at most a third, and on average narrows its direct gaps by under a third of the least one, so the bands are taken not to be inverted by it.", "The remaining notes are on the crystal's structure and ground state.", "A non-collinear magnetic order, of which none was calculated, is likely to be lower."]}, "run_times": {"this_property": ["HSE06 single point with band energies (18 atoms, 36 k-points, bands at 6 k-points, spin-polarised): 2.3 min on 16 vCPUs (Intel Xeon)."]}}